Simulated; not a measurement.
{"formula": "C11H12Cl2N2S2", "space_group": "Fdd2", "property": "relaxed structure and formation energy", "method": {"name": "r²SCAN+rVV10", "program": "dft", "known_error": "On molecular and organic crystals with hydrogen in our tests, none with a Hubbard U, it put 14 formation energies 0.1 eV per atom below their measured enthalpies, and made volumes 5% too small, on average. Its competing phases and elements may have used any of our builds. Put on one zero, their energies agreed within 0.13 meV per atom in nine of ten, but about one magnetic run in fifty ended in another state."}, "notes": ["The hull is built from a list of measured and predicted phases of these elements, in the same method. Most of those were relaxed by a learned potential and then loosely by DFT, which in a few left the potential's cell as it was.", "The formation energy leaves out zero-point energy, which matters with so much hydrogen, and in our tests those of compounds rich in N–H bonds lay 0.06 to 0.19 eV per atom below their measured enthalpies.", "The cohesive energy is relative to free atoms, and not to free molecules.", "An organic compound can lie far above the hull and still keep, since its bonds change only over high barriers.", "The groups are judged by their atoms' distances, and leave out bonds to metals.", "A label such as C1 counts that element's sites, in the structure's order.", "The formation energy is relative to graphite, H₂ molecules, N₂ molecules, orthorhombic S₈ and Cl₂ molecules.", "Our list of phases has no other structure of this formula, so none was compared.", "In a crystal of molecules, the gap in r²SCAN+rVV10 was typically 35 to 45% narrower than by G₀W₀ in our tests."], "structure": {"cell": {"a": 17.205, "b": 18.915, "c": 7.837}, "sites": [["C", "8a", 0, 0, 0], ["C", "16b", 0.0193, 0.1494, 0.8444], ["C", "16b", 0.0253, 0.2181, 0.7881], ["C", "16b", 0.0821, 0.1031, 0.8195], ["C", "16b", 0.099, 0.4474, 0.9331], ["C", "16b", 0.1009, 0.379, 0.9883], ["H", "16b", 0.0113, 0.4542, 0.5812], ["H", "16b", 0.0205, 0.2429, 0.3033], ["H", "16b", 0.0345, 0.3665, 0.4057], ["H", "16b", 0.0497, 0.4698, 0.8676], ["H", "16b", 0.0499, 0.3467, 0.9674], ["H", "16b", 0.0975, 0.2921, 0.6651], ["N", "16b", 0.0901, 0.2405, 0.7084], ["S", "16b", 0.0877, 0.0153, 0.8799], ["Cl", "16b", 0.0839, 0.1203, 0.3031]], "relaxed_in": "r²SCAN+rVV10", "before_relaxation": {"source": "a measured one from the Crystallography Open Database", "space_group": "Fdd2", "cell": {"a": 17.216, "b": 18.925, "c": 8.082}, "sites": [["C", "8a", 0, 0, 0], ["C", "16b", 0.02, 0.1497, 0.8458], ["C", "16b", 0.0263, 0.2178, 0.7889], ["C", "16b", 0.0821, 0.1035, 0.8224], ["C", "16b", 0.0985, 0.4457, 0.9371], ["C", "16b", 0.101, 0.3784, 0.9932], ["H", "16b", 0.012, 0.457, 0.5641], ["H", "16b", 0.0146, 0.2508, 0.3042], ["H", "16b", 0.025, 0.3653, 0.399], ["H", "16b", 0.0546, 0.4619, 0.8815], ["H", "16b", 0.0584, 0.3487, 0.9791], ["H", "16b", 0.097, 0.285, 0.6771], ["N", "16b", 0.091, 0.2394, 0.7114], ["S", "16b", 0.0873, 0.0152, 0.8824], ["Cl", "16b", 0.0853, 0.1197, 0.3086]]}}, "values": {"formation_energy_eV_per_atom": -0.13, "energy_above_hull_meV_per_atom": 206, "cohesive_energy_eV_per_atom": 4.65, "band_gap_eV": 3.03, "gap_is_direct": false, "least_direct_gap_eV": 3.09, "density_g_per_cm3": 1.6, "volume_Å3_per_atom": 10.99, "magnetic_order": "none", "covalent_groups_of_non_metals_per_formula_unit": {"C11H12N2S2": 1}, "dimensions_of_bonding": 0, "is_polar": true, "nearest_neighbours_Å": {"H–N": 1.04, "C–H": 1.08, "C–C": 1.37, "C–S": 1.73, "H–Cl": 2.09}, "neighbours": {"C1": "2 H at 1.09 Å (109° apart) and 2 S at 1.80 Å (S–C–S 117°)", "C2 and C6": "1 H at 1.08 to 1.09 Å and 2 C at 1.37 to 1.41 Å (C–C–C 119 to 120°)", "C3 and C5": "1 H at 1.08 to 1.09 Å, 1 N at 1.34 to 1.35 Å and 1 C at 1.37 to 1.38 Å (N–C–C 121°)", "C4": "2 C at 1.40 and 1.41 Å (119° apart) and 1 S at 1.73 Å", "H1, H2, H3, H4 and H5": "1 C at 1.08 to 1.09 Å", "H6": "1 N at 1.04 Å, facing 1 Cl at 2.09 Å (N–H···Cl 151°)", "N": "1 H at 1.04 Å and 2 C at 1.34 and 1.35 Å (C–N–C 122°)", "S": "2 C at 1.73 and 1.80 Å (105° apart)", "Cl": "1 H at 2.09 Å"}, "lowest_mixture_of_other_formulas": [{"formula": "NH4Cl", "space_group": "P-43m", "share_of_atoms": 0.414, "formation_energy_eV_per_atom": -0.706, "structure_is_from": "the Materials Project"}, {"formula": "C", "share_of_atoms": 0.345}, {"formula": "CH4", "space_group": "I-43m", "share_of_atoms": 0.172, "formation_energy_eV_per_atom": -0.258, "structure_is_from": "the Materials Project"}, {"formula": "S", "share_of_atoms": 0.069}], "energy_above_that_mixture_meV_per_atom": 206}, "measured": ["Measured at 200 K: a = 17.216 Å, b = 18.925 Å and c = 8.082 Å (Mosquera et al., Acta crystallographica. Section C, Structural chemistry, 2023; COD 2312036). The relaxed volume is 3.1% smaller. In the measured cell, the relaxed fractional coordinates put every atom but H within 0.04 Å of its measured place, and every H within 0.20 Å. A measured place of H is often rough, above all where it was found with X-rays, which hardly see H and put it too near the atom that it is bonded to."], "notes_on_the_results": {"notes": ["DFT reaches this structure both by itself and after a learned potential has taken the relaxation's first steps. No distortion of lower symmetry was looked for, except any that an order of spins or orbitals brings, so the crystal may be unstable against one.", "The strongest bonds, judged by their lengths, form separate C₁₁H₁₂N₂S₂ groups and single Cl atoms, and the shortest contact between those is H–H at 2.06 Å. That joins two of one kind of part, and not parts of different kinds. Between atoms other than H it is N–Cl at 3.04 Å.", "No moments survive from a start with parallel spins.", "The band gap is indirect, from a point near k = (0, 0, 0.44) to a point near k = (0.5, 0, 0). The least direct gap lies at a point near k = (0.42, 0.08, 0.39). Here k is in the reciprocal axes of the conventional cell."]}, "run_times": {"relaxation_and_ground_state": ["The learned potential PET-MAD, first guess at the structure, which DFT may not use (58 atoms): 35 s on 4 vCPUs (AMD EPYC).", "r²SCAN+rVV10 single point, 2 runs (58 atoms, 3×3×3 k-mesh, spin-polarised): 20 to 22 s each on 16 vCPUs (AMD EPYC).", "r²SCAN+rVV10 relaxation, 5 runs (58 atoms): from 15 s (3×3×3 k-mesh, 2 steps) to 45 s (3×3×3 k-mesh, 13 steps) on 16 vCPUs (AMD EPYC), summing to 2.0 min.", "r²SCAN+rVV10 single point with band energies, 3 runs (58 atoms, 3×3×3 k-mesh): from 24 s (bands at 17 k-points) to 28 s (bands at 35 k-points) on 16 vCPUs (AMD EPYC), summing to 78 s.", "Together these used 67 vCPU-minutes."]}}